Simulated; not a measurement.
{"material": "amorphous SiO₂/largely crystalline HfO₂ with an oxide layer of 50% In and 50% Sc", "family": "dipole layers between amorphous silica and largely crystalline hafnia", "design": {"dopant": "In", "codopant": "Sc", "share": 50}, "added_cations_1e14_per_cm2": {"In": 3.63, "Sc": 3.63}, "method": "Learned potentials made this structure. NEP89 quenched the two films, and PET-MAD relaxed them, and then, with every mass set to 25 u, melted the middle of the stack at 5000 K, held it at 3200 K for 4.5 ps, cooled it to 1400 K in 9 ps and then to 100 K, and relaxed it. r²SCAN at 500 eV (PAW, Γ point, dipole correction) then relaxed it for up to 12 steps, towards 0.12 eV/Å. Atoms tagged 0 stayed where the potentials put them, and those tagged 2 moved as one body. The undoped stacks' and crystalline oxides' values were calculated beforehand in the DFT code, with the same PAW files. A threshold shift is the vacuum step of a blank, which is the same stack with a layer of HfO₂, less this stack's.", "check_against_measurements": "This method missed its check: for six elements, differences between mean shifts were 0.32 V off, where 0.25 was allowed and predicting no change gives 0.44. That supports a large change's direction, and not its size. The other quantities are unchecked. No measured shift was compared for In. Measured with Sc alone, in other stacks: −0.05 V for a whole film of its oxide, with fixed charge taken out (Adachi et al., ECS Transactions 11(4), 157, 2007).", "limits": "There is no silicon channel, gate metal or fixed charge, and the layer was put at the interface by hand. The potentials have no explicit long-range electrostatics. PET-MAD's energies favour large dipoles more than r²SCAN's do, so it probably exaggerates differences between layers. The slab's free faces can set its gap. The melt's height is fixed by an assumed volume for each oxide, which the added thickness mostly repeats.", "note": "This is one small glass. Its step scatters from glass to glass by 0.6 to 1.2 V, depending on the layer, so only the mean of many is a prediction. A state's shares are as the DFT code divides it among the atoms, and another division would give other shares.", "zero_of_the_shifts": "The blank only adds HfO₂ to HfO₂, which should shift nothing, yet its vacuum step lies 0.26 ± 0.05 V from that of the stack with no layer, for an unknown cause. So the zero of these shifts is unsure by about that much, and those from the blank were mostly more negative than the measured ones. This layer's mean shift is negative from the blank and positive from the stack with no layer, so the calculation doesn't show which way it moves a threshold.", "threshold_shift_of_all_cells_V": {"mean": -0.08, "standard_error": 0.066, "cells": 127, "mean_from_the_stack_with_no_layer": 0.192}, "r2SCAN": {"vacuum_step_hafnia_less_silica_eV": -1.217, "slab_gap_eV": 3.546, "highest_filled_state_shares": {"Si": 0.0, "O": 0.93, "Hf": 0.02, "In": 0.03, "Sc": 0.01}, "lowest_empty_state_shares": {"Si": 0.04, "O": 0.53, "Hf": 0.15, "In": 0.25, "Sc": 0.03}, "threshold_shift_V": -0.758, "largest_force_left_eV_per_angstrom": 0.103, "dopants": {"In": {"effective_coordination_number": 5.0, "oxygen_bond_angstrom": 2.147, "share_of_its_oxygens_on_Si": 0.72, "share_of_its_oxygens_on_Hf": 0.28}, "Sc": {"effective_coordination_number": 5.37, "oxygen_bond_angstrom": 2.107, "share_of_its_oxygens_on_Si": 0.47, "share_of_its_oxygens_on_Hf": 0.53}}, "Si_O_Si_bridges": 39, "oxygens_on_one_Si": 18, "O_O_bonds": 0}, "structure_from_the_learned_potentials": {"cell_angstrom": [10.5, 10.5, 29.0], "elements": "Si Si O O O Si O Si Si O O Si O O Si O O O O O O Si O O Si Si Si Si O O O Si O O O O Si O Si O O O O O Si O O O Si O O Si O Si O O Si O O O Si O Si O O O O O Si O Si O O O O Hf O Hf O Hf O O Hf O Hf Hf O O Hf O O O Hf O Hf O Hf O O O Hf O Hf O Hf Hf O Hf O O O O O O O O O O O O Hf O O O O Hf Hf O O Hf O O O Hf Hf Hf O Hf O O Hf O O O O In O O Sc In O O Sc O In O O O O O Sc In O Sc", "tags": "01101100010001111011011010111101100111011111110010010011101000001100010021211111222212222112121221111122111221211121212122121212122221222111221111111111111111111111", "positions_angstrom": [[5.265, 9.789, 6.363], [7.574, 5.74, 9.383], [2.576, 7.203, 16.422], [4.364, 3.748, 6.768], [8.656, 5.281, 10.495], [1.531, 4.935, 12.948], [2.082, 4.79, 7.419], [4.171, 7.804, 8.377], [0.012, 1.104, 7.09], [4.081, 9.792, 11.97], [4.382, 6.175, 8.096], [0.307, 8.926, 6.098], [2.952, 1.602, 7.573], [8.999, 0.67, 11.316], [10.014, 8.85, 14.98], [8.578, 7.264, 12.311], [4.824, 4.009, 10.648], [5.263, 8.869, 7.741], [9.78, 3.092, 11.184], [0.961, 9.49, 15.413], [6.665, 4.502, 8.889], [3.022, 9.479, 10.701], [1.79, 2.919, 9.328], [0.81, 10.486, 6.202], [3.453, 2.2, 16.133], [8.231, 9.89, 6.335], [1.154, 0.582, 14.894], [7.735, 7.882, 11.07], [2.621, 3.941, 12.256], [1.566, 9.05, 11.184], [0.596, 0.721, 8.588], [8.604, 6.758, 13.831], [2.31, 5.984, 13.979], [3.448, 6.298, 5.727], [4.139, 8.991, 5.437], [7.219, 9.921, 17.895], [5.372, 8.996, 12.713], [7.163, 2.553, 10.633], [2.056, 1.378, 8.906], [1.71, 0.554, 13.337], [8.932, 8.317, 9.996], [4.645, 2.134, 15.065], [6.754, 6.859, 10.246], [7.438, 7.454, 14.725], [10.088, 4.547, 10.549], [6.652, 8.921, 11.714], [1.498, 8.148, 5.308], [10.365, 4.466, 8.895], [8.472, 2.162, 11.548], [6.758, 9.815, 5.677], [2.825, 8.132, 7.518], [6.012, 3.321, 9.792], [8.307, 6.558, 8.188], [2.994, 7.885, 5.91], [3.822, 8.304, 9.883], [2.876, 0.429, 9.932], [4.216, 3.754, 12.127], [8.932, 0.849, 6.727], [0.616, 5.312, 11.587], [9.318, 9.075, 5.409], [3.603, 5.219, 6.988], [0.397, 2.699, 6.98], [4.455, 2.186, 7.375], [5.073, 0.924, 6.538], [4.594, 2.191, 12.476], [8.33, 5.213, 14.096], [5.297, 2.321, 8.774], [10.45, 8.149, 7.517], [1.056, 3.74, 8.088], [5.002, 4.665, 13.196], [9.045, 8.014, 8.346], [8.076, 9.159, 7.768], [2.134, 5.723, 23.633], [10.425, 1.528, 15.163], [9.129, 5.723, 23.629], [9.066, 8.67, 18.255], [8.936, 9.118, 16.155], [5.661, 3.326, 18.449], [0.179, 7.449, 17.851], [7.35, 0.727, 19.533], [9.122, 2.913, 23.689], [2.128, 0.472, 23.639], [0.38, 1.764, 23.267], [0.384, 0.511, 21.683], [9.054, 3.35, 18.229], [9.136, 9.602, 22.169], [9.134, 0.474, 23.641], [0.38, 3.237, 21.881], [3.881, 7.013, 23.265], [7.359, 2.192, 18.062], [3.966, 4.556, 18.217], [5.631, 8.162, 23.692], [7.378, 6.104, 19.517], [5.627, 0.472, 23.625], [1.955, 8.596, 17.898], [7.389, 0.505, 21.683], [2.132, 4.35, 22.162], [9.242, 4.653, 19.806], [2.294, 7.199, 19.365], [2.098, 4.663, 20.085], [4.16, 6.797, 15.085], [3.763, 9.592, 18.067], [9.127, 4.348, 22.163], [7.367, 5.759, 21.683], [0.4, 6.127, 19.499], [3.826, 0.518, 19.55], [9.106, 1.852, 19.78], [5.624, 4.352, 22.166], [2.134, 2.915, 23.69], [9.114, 7.186, 19.802], [2.131, 8.165, 23.691], [0.384, 9.965, 18.08], [4.005, 2.004, 17.68], [5.619, 9.84, 20.01], [7.386, 8.483, 21.88], [9.025, 9.854, 19.953], [5.627, 5.72, 23.644], [5.488, 7.074, 19.475], [3.869, 0.503, 21.678], [0.998, 5.049, 17.906], [5.632, 9.594, 22.162], [5.624, 2.913, 23.69], [2.1, 9.862, 20.032], [3.882, 8.479, 21.872], [7.24, 4.7, 18.06], [3.876, 1.763, 23.259], [2.146, 3.442, 18.34], [3.878, 3.227, 21.864], [5.696, 4.585, 20.077], [7.381, 7.012, 23.267], [0.384, 8.483, 21.87], [0.386, 5.76, 21.678], [7.374, 3.233, 21.87], [0.402, 0.834, 19.554], [0.384, 7.016, 23.261], [2.133, 9.601, 22.164], [3.886, 5.756, 21.681], [3.86, 5.913, 19.652], [2.254, 1.87, 19.677], [0.538, 4.283, 14.067], [7.377, 1.766, 23.261], [9.136, 8.163, 23.693], [9.503, 4.477, 16.487], [7.494, 7.319, 17.828], [4.792, 7.668, 13.382], [9.296, 3.243, 14.694], [5.514, 1.852, 19.771], [5.26, 8.298, 16.191], [5.645, 8.645, 18.218], [0.123, 10.204, 12.013], [5.401, 5.515, 15.813], [7.315, 3.4, 15.661], [7.367, 5.438, 16.065], [10.055, 7.192, 14.648], [0.956, 5.579, 15.833], [5.66, 10.083, 13.923], [0.368, 2.402, 18.102], [2.623, 0.868, 15.624], [9.54, 9.544, 13.628], [2.454, 3.449, 16.256], [6.874, 9.166, 15.509], [6.186, 3.236, 14.025], [8.011, 2.488, 13.097], [3.879, 0.787, 13.594]]}, "structure_after_r2SCAN": {"cell_angstrom": [10.5, 10.5, 29.0], "elements": "Si Si O O O Si O Si Si O O Si O O Si O O O O O O Si O O Si Si Si Si O O O Si O O O O Si O Si O O O O O Si O O O Si O O Si O Si O O Si O O O Si O Si O O O O O Si O Si O O O O Hf O Hf O Hf O O Hf O Hf Hf O O Hf O O O Hf O Hf O Hf O O O Hf O Hf O Hf Hf O Hf O O O O O O O O O O O O Hf O O O O Hf Hf O O Hf O O O Hf Hf Hf O Hf O O Hf O O O O In O O Sc In O O Sc O In O O O O O Sc In O Sc", "tags": "01101100010001111011011010111101100111011111110010010011101000001100010021211111222212222112121221111122111221211121212122121212122221222111221111111111111111111111", "positions_angstrom": [[5.265, 9.789, 6.363], [7.56, 5.742, 9.367], [2.457, 7.118, 16.244], [4.364, 3.748, 6.768], [8.632, 5.289, 10.481], [1.526, 4.967, 12.862], [2.082, 4.79, 7.419], [4.171, 7.804, 8.377], [0.012, 1.104, 7.09], [3.978, 9.706, 11.914], [4.382, 6.175, 8.096], [0.307, 8.926, 6.098], [2.952, 1.602, 7.573], [8.948, 0.676, 11.039], [9.864, 8.858, 14.71], [8.434, 7.254, 12.218], [4.758, 4.046, 10.601], [5.263, 8.869, 7.741], [9.751, 3.101, 11.178], [0.82, 9.451, 15.13], [6.665, 4.502, 8.889], [2.95, 9.422, 10.631], [1.792, 2.916, 9.325], [0.81, 10.486, 6.202], [3.401, 1.973, 15.937], [8.231, 9.89, 6.335], [1.084, 0.516, 14.603], [7.661, 7.923, 10.981], [2.561, 3.866, 12.24], [1.482, 8.94, 11.002], [0.596, 0.721, 8.588], [8.473, 6.674, 13.695], [2.353, 6.076, 13.721], [3.448, 6.298, 5.727], [4.139, 8.991, 5.437], [7.014, 9.727, 17.612], [5.318, 8.941, 12.581], [7.115, 2.603, 10.63], [2.056, 1.378, 8.906], [1.618, 0.5, 13.049], [8.929, 8.345, 9.984], [4.642, 1.966, 14.93], [6.707, 6.885, 10.157], [7.325, 7.309, 14.642], [10.058, 4.547, 10.527], [6.58, 8.989, 11.559], [1.498, 8.148, 5.308], [10.365, 4.466, 8.895], [8.446, 2.135, 11.454], [6.758, 9.815, 5.677], [2.825, 8.132, 7.518], [5.971, 3.351, 9.784], [8.307, 6.558, 8.188], [2.994, 7.885, 5.91], [3.819, 8.266, 9.874], [2.853, 0.402, 9.92], [4.158, 3.708, 12.071], [8.932, 0.849, 6.727], [0.607, 5.321, 11.514], [9.318, 9.075, 5.409], [3.603, 5.219, 6.988], [0.397, 2.699, 6.98], [4.455, 2.186, 7.375], [5.073, 0.924, 6.538], [4.56, 2.133, 12.328], [8.248, 5.117, 13.888], [5.297, 2.321, 8.774], [10.45, 8.149, 7.517], [1.056, 3.74, 8.088], [4.968, 4.555, 13.174], [9.045, 8.014, 8.346], [8.076, 9.159, 7.768], [1.915, 5.559, 23.357], [10.422, 1.528, 14.92], [8.91, 5.559, 23.354], [8.881, 8.512, 17.977], [8.8, 9.095, 15.902], [5.443, 3.148, 18.246], [-0.006, 7.269, 17.505], [7.126, 0.55, 19.268], [8.904, 2.75, 23.413], [1.909, 0.308, 23.363], [0.162, 1.6, 22.991], [0.165, 0.347, 21.408], [8.774, 3.194, 17.92], [8.917, 9.438, 21.894], [8.915, 0.31, 23.365], [0.161, 3.073, 21.605], [3.662, 6.849, 22.99], [7.096, 1.991, 17.806], [3.759, 4.337, 17.974], [5.412, 7.999, 23.417], [7.177, 5.948, 19.263], [5.408, 0.308, 23.35], [1.782, 8.476, 17.757], [7.17, 0.342, 21.407], [1.913, 4.186, 21.886], [9.037, 4.488, 19.519], [2.061, 7.025, 19.163], [1.88, 4.474, 19.821], [4.078, 6.676, 14.864], [3.567, 9.442, 17.816], [8.908, 4.184, 21.888], [7.148, 5.595, 21.407], [0.196, 5.932, 19.238], [3.63, 0.379, 19.29], [8.864, 1.704, 19.502], [5.405, 4.188, 21.89], [1.915, 2.751, 23.414], [8.942, 7.034, 19.517], [1.912, 8.001, 23.416], [0.176, 9.797, 17.845], [3.896, 1.737, 17.484], [5.412, 9.674, 19.736], [7.167, 8.319, 21.605], [8.802, 9.694, 19.674], [5.408, 5.557, 23.368], [5.27, 6.887, 19.175], [3.65, 0.34, 21.402], [0.917, 4.928, 17.644], [5.413, 9.43, 21.886], [5.405, 2.749, 23.414], [1.896, 9.687, 19.748], [3.664, 8.315, 21.597], [7.005, 4.522, 17.857], [3.657, 1.599, 22.983], [1.916, 3.259, 18.026], [3.66, 3.063, 21.589], [5.463, 4.441, 19.832], [7.162, 6.848, 22.992], [0.165, 8.319, 21.595], [0.167, 5.596, 21.402], [7.155, 3.069, 21.595], [0.164, 0.703, 19.282], [0.165, 6.852, 22.985], [1.914, 9.437, 21.888], [3.667, 5.592, 21.406], [3.639, 5.718, 19.381], [2.025, 1.694, 19.378], [0.516, 4.435, 14.044], [7.158, 1.602, 22.986], [8.918, 7.999, 23.417], [9.31, 4.554, 16.373], [7.332, 7.122, 17.547], [4.838, 7.559, 13.195], [9.301, 3.266, 14.542], [5.317, 1.697, 19.596], [5.103, 8.2, 15.958], [5.419, 8.477, 17.964], [0.011, 10.121, 11.729], [5.268, 5.407, 15.695], [7.34, 3.277, 15.528], [7.238, 5.385, 15.916], [9.928, 7.191, 14.441], [0.72, 5.802, 15.742], [5.591, 10.018, 13.793], [0.108, 2.27, 17.824], [2.59, 0.679, 15.316], [9.397, 9.541, 13.358], [2.363, 3.173, 16.024], [6.736, 9.09, 15.355], [6.182, 3.069, 13.902], [8.018, 2.344, 13.022], [3.799, 0.713, 13.41]]}, "run_times": ["melt and quench of 2 cells with the learned potential PET-MAD, 64 runs (164 atoms): 2,557 to 7,213 s each on 4 vCPUs (AMD EPYC, Intel Xeon).", "r²SCAN relaxation, 128 runs (164 atoms): 101 to 719 s each on 16 vCPUs (AMD EPYC, Intel Xeon).", "HSE06 single point, 4 runs (164 atoms): 594 to 761 s each on 16 vCPUs (AMD EPYC, Intel Xeon)."]}